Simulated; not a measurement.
{"formula": "EuMnSbF", "space_group": "P4/nmm", "property": "relaxed structure and formation energy", "method": {"name": "r²SCAN", "program": "dft", "known_error": "On compounds other than oxides and halides in our tests, it missed measured formation enthalpies by 0.06 eV per atom and volumes by 1.6% on average. Its competing phases and elements may have used any of our builds. Put on one zero, their energies agreed within 0.13 meV per atom in nine of ten, but about one magnetic run in fifty ended in another state."}, "notes": ["A learned potential took the relaxation's first steps, and DFT finished it. No distortion of lower symmetry was looked for, except any that an order of spins or orbitals brings, so the crystal may be unstable against one.", "The values with spin–orbit coupling rest on a further run, with no atom moved and the spins started along c. All the others leave it out.", "The hull is built from a list of measured and predicted phases of these elements, in the same method. Most of those were relaxed by a learned potential and then loosely by DFT, which in a few left the potential's cell as it was.", "In our tests the cohesive energies of 22 transition metals missed by 0.4 eV per atom on average, and a compound carries its elements' errors in proportion.", "Our list of phases has no other structure of this formula, so none was compared.", "r²SCAN can make the volume of a compound of divalent Eu 5% too small.", "With spin–orbit coupling a gap in r²SCAN is usually too narrow, so it needn't be nearer the real one than the gap without.", "r²SCAN can choose the wrong magnetic order, or give one to a crystal that really has none."], "caution": "Some of these results are doubtful; see the notes after them.", "values": {"formation_energy_eV_per_atom": -2.004, "energy_above_hull_meV_per_atom": 0, "cohesive_energy_eV_per_atom": 4.21, "band_gap_eV": 0.16, "gap_is_direct": true, "least_direct_gap_eV": 0.16, "density_g_per_cm3": 6.75, "volume_Å3_per_atom": 21.38, "magnetic_order": "antiferromagnetic", "kind_of_order_is_decided_in_this_method": false, "net_moment_μB_per_formula_unit": 0.0, "formation_energy_with_spin_orbit_eV_per_atom": -2.002, "band_gap_with_spin_orbit_eV": 0.0, "dimensions_of_bonding": 3, "is_polar": false, "nearest_neighbours_Å": {"Eu–F": 2.52, "Mn–Sb": 2.73}, "neighbours": {"Eu": "4 F at 2.52 Å and 4 Sb at 3.44 Å", "Mn": "4 Sb at 2.73 Å and 4 Mn at 3.02 Å", "Sb": "4 Mn at 2.73 Å and 4 Eu at 3.44 Å", "F": "4 Eu at 2.52 Å [FEu₄ tetrahedron, angles 106 to 116°]"}, "shortest_distances_of_other_pairs_Å": {"Eu–Mn": 3.97}, "lowest_mixture_of_other_formulas": [{"formula": "EuMn2Sb2", "space_group": "P-3m1", "share_of_atoms": 0.625, "formation_energy_eV_per_atom": -0.673, "structure_is_from": "the Materials Project"}, {"formula": "EuF2", "space_group": "Fm-3m", "share_of_atoms": 0.375, "formation_energy_eV_per_atom": -4.09, "structure_is_from": "the Materials Project"}], "energy_above_that_mixture_meV_per_atom": -50}, "measured": ["Measured at 293 K: a = 4.312 Å and c = 9.436 Å (Plokhikh et al., Journal of Solid State Chemistry, 2017; COD 1548554). The relaxed volume is 2.5% smaller. In the measured cell, the relaxed fractional coordinates put every atom within 0.03 Å of its measured place.", "Measured: volume 21.93 Å³/atom (293 K, diffraction)."], "structure": {"origin_choice": 2, "cell": {"a": 4.276, "c": 9.355}, "sites": [["Eu", "2c", 0.25, 0.25, 0.3578], ["Mn", "2a", 0.75, 0.25, 0], ["Sb", "2c", 0.25, 0.25, 0.818], ["F", "2b", 0.75, 0.25, 0.5]], "relaxed_in": "r²SCAN", "before_relaxation": {"source": "a measured one from the Crystallography Open Database", "space_group": "P4/nmm", "origin_choice": 2, "cell": {"a": 4.312, "c": 9.436}, "sites": [["Eu", "2c", 0.25, 0.25, 0.3605], ["Mn", "2a", 0.75, 0.25, 0], ["Sb", "2c", 0.25, 0.25, 0.819], ["F", "2b", 0.75, 0.25, 0.5]]}}, "notes_on_the_results": {"notes": ["Through its 4 F, Eu shares edges with 4 Eu, and corners with 4 Eu (Eu–F–Eu 116°). That count leaves out Mn and Sb.", "The formation energy is relative to distorted bcc Eu (antiferromagnetic in r²SCAN), antiferromagnetic δ-Mn (lower in r²SCAN than its usual form), rhombohedral Sb and F₂ molecules.", "The relaxed crystal is itself among the listed phases, and the Materials Project or the COD lists a sample in its space group.", "The magnetic order is undecided, since the lowest states are too close to rank with confidence.", "In its magnetic order, a distortion strains the crystal by up to 0.2%, which is averaged out in the structure that is given.", "The band gap is direct, at M. The valence bands are as high at A, to within 0.01 eV. r²SCAN puts europium's filled 4f states too high, so the real gap may be much wider than r²SCAN's.", "With spin–orbit coupling any gap is at most 0.01 eV."]}, "run_times": {"relaxation_and_ground_state": ["r²SCAN single point, 13 runs (8 atoms, spin-polarised): from 13 s (64 k-points) to 33 s (384 k-points, light settings) on 4 vCPUs (AMD EPYC), summing to 4.9 min.", "r²SCAN single point, 8 runs (16 atoms, spin-polarised, light settings): from 7 s (196 k-points) to 17 s (192 k-points) on 16 vCPUs (AMD EPYC), summing to 1.7 min.", "r²SCAN relaxation, 2 runs (8 atoms, spin-polarised, 6 steps): 15 s (216 k-points) and 18 s (100 k-points) on 16 vCPUs (AMD EPYC).", "r²SCAN relaxation (8 atoms, 100 k-points, spin-polarised, 6 steps): 31 s on 4 vCPUs (AMD EPYC).", "r²SCAN single point with band energies (8 atoms, 216 k-points, bands at 153 k-points, spin-polarised): 23 s on 16 vCPUs (AMD EPYC).", "r²SCAN single point with band energies, 2 runs (8 atoms, spin-polarised): 26 s (216 k-points, bands at 26 k-points) and 33 s (64 k-points, bands at 15 k-points) on 4 vCPUs (AMD EPYC).", "r²SCAN+SOC single point with band energies (8 atoms, 64 k-points, bands at 15 k-points): 2.0 min on 16 vCPUs (AMD EPYC).", "Together these used 1.7 vCPU-hours."]}}